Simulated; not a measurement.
{"formula": "La3Ni4Zn4", "space_group": "Immm", "property": "electric field gradients and quadrupole couplings", "method": {"name": "r²SCAN", "program": "our DFT code", "known_error": "In our tests on 74 crystals, 83 quadrupole couplings of various elements lay typically 10% from the measured ones, and within 25% four times in five, though small ones can be far off."}, "notes": ["The gradients are for atoms at rest. Vzz is the tensor's principal value of largest size. A coupling is the size of eQVzz/h, for the isotope's tabulated quadrupole moment Q (Stone, IAEA, INDC(NDS)-0833, 2021). A site's number counts its element's sites in the structure's order."], "caution": "Some of these results are doubtful; see the notes after them.", "values": {"sites": {"La1": {"Vzz_1e21_V_per_m2": -2.04, "asymmetry": 0.8, "Vzz_axis": "along c (towards a neighbouring Ni)", "isotope": "139La", "quadrupole_coupling_size_MHz": 10.2, "highest_NQR_line_MHz": 2.03}, "La2": {"Vzz_1e21_V_per_m2": 7.22, "asymmetry": 0.9, "Vzz_axis": "along c", "isotope": "139La", "quadrupole_coupling_size_MHz": 36.0, "highest_NQR_line_MHz": 7.04}, "Ni1": {"Vzz_1e21_V_per_m2": 6.29, "asymmetry": 0.38, "isotope": "61Ni", "quadrupole_coupling_size_MHz": 24.6, "highest_NQR_line_MHz": 12.6}, "Ni2": {"Vzz_1e21_V_per_m2": 4.9, "asymmetry": 0.31, "isotope": "61Ni", "quadrupole_coupling_size_MHz": 19.2, "highest_NQR_line_MHz": 9.75}, "Zn": {"Vzz_1e21_V_per_m2": -2.26, "asymmetry": 0.18, "isotope": "67Zn", "quadrupole_coupling_size_MHz": 6.68, "highest_NQR_line_MHz": 1.99}}}, "structure": {"cell": {"a": 4.025, "b": 7.252, "c": 13.829}, "sites": [["La", "2a", 0, 0, 0], ["La", "4j", 0.5, 0, 0.3731], ["Ni", "4h", 0, 0.1861, 0.5], ["Ni", "4i", 0, 0, 0.2194], ["Zn", "8l", 0, 0.3141, 0.3274]], "relaxed_in": "r²SCAN", "starting_structure": "a calculated one from the Alexandria database"}, "ground_state": {"method": "r²SCAN", "program": "our DFT code", "energy_above_hull_meV_per_atom": 50, "magnetic_order": "none"}, "notes_on_the_results": {"notes": ["At La1, a coarser mesh of k-points changes the gradient by 8%.", "The gradient at Ni1 and Ni2 is less sure than the known error says. In our repeats of gradients over 0.3 × 10²¹ V/m² that passed our other checks, our DFT code's and VASP's sizes differed by over a quarter at 17 of 48 sites of Ni and 12 of 44 of Ir, against 4% of all others.", "At Ni1, Ni2 and Zn, a coarser mesh of k-points may change the gradient by up to a quarter, or by 0.04 × 10²¹ V/m² where it is small.", "Where the asymmetry is near 1, Vzz's sign and axis say little."]}, "run_times": {"this_property": ["Our DFT code, r²SCAN single point with electric field gradients (11 atoms, 1,024 k-points): 22 s on 16 vCPUs (AMD EPYC).", "Our DFT code, r²SCAN single point with electric field gradients (11 atoms, 432 k-points): 30 s on 4 vCPUs (AMD EPYC).", "Together these used 7.9 vCPU-minutes."]}}